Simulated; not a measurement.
{"formula": "Ag2InAl", "space_group": "Pmm2", "property": "relaxed structure and formation energy", "method": {"name": "r²SCAN", "program": "dft", "known_error": "On alloys and other crystals with few anions or none in our tests, it missed measured formation enthalpies by 0.05 eV per atom and volumes by 1.5% on average. Its competing phases and elements may have used any of our builds. Put on one zero, their energies agreed within 0.13 meV per atom in nine of ten, but about one magnetic run in fifty ended in another state."}, "notes": ["The hull is built from a list of measured and predicted phases of these elements, in the same method. Most of those were relaxed by a learned potential and then loosely by DFT, which in a few left the potential's cell as it was.", "In our tests the cohesive energies of 22 transition metals missed by 0.4 eV per atom on average, and a compound carries its elements' errors in proportion.", "The states at the Fermi level are averaged over about 0.1 eV.", "A label such as Ag1 counts that element's sites, in the structure's order.", "The formation energy is relative to fcc Ag, tetragonal In and fcc Al.", "Our list of phases has no other structure of this formula, so none was compared."], "structure": {"cell": {"a": 3.243, "b": 4.015, "c": 5.669}, "sites": [["Ag", "1a", 0, 0, 0], ["Ag", "1d", 0.5, 0.5, 0.2607], ["In", "1a", 0, 0, 0.5049], ["Al", "1d", 0.5, 0.5, 0.784]], "relaxed_in": "r²SCAN", "before_relaxation": {"source": "a calculated one from the Alexandria database", "space_group": "Pmm2", "cell": {"a": 3.416, "b": 3.9, "c": 5.738}, "sites": [["Ag", "1a", 0, 0, 0], ["Ag", "1d", 0.5, 0.5, 0.2643], ["In", "1a", 0, 0, 0.5062], ["Al", "1d", 0.5, 0.5, 0.7892]]}}, "values": {"formation_energy_eV_per_atom": 0.022, "energy_above_hull_meV_per_atom": 78, "cohesive_energy_eV_per_atom": 2.91, "band_gap_eV": 0.0, "states_at_fermi_level_per_eV_per_atom": 0.25, "unenhanced_sommerfeld_coefficient_mJ_per_K2_per_mol_of_atoms": 0.6, "density_g_per_cm3": 8.04, "volume_Å3_per_atom": 18.46, "magnetic_order": "none", "dimensions_of_bonding": 3, "is_polar": true, "nearest_neighbours_Å": {"Ag–Al": 2.7, "Ag–In": 2.81}, "neighbours": {"Ag1": "2 In at 2.81 and 2.86 Å, 4 Al at 2.86 Å and 6 Ag (4 at 2.97 and 2 at 3.24 Å) [cuboctahedron]", "Ag2": "2 Al at 2.70 and 2.97 Å, 4 In at 2.93 Å and 6 Ag (4 at 2.97 and 2 at 3.24 Å) [cuboctahedron]", "In": "6 Ag (1 at 2.81, 1 at 2.86 and 4 at 2.93 Å), 4 Al at 3.03 Å and 2 In at 3.24 Å [cuboctahedron]", "Al": "6 Ag (1 at 2.70, 4 at 2.86 and 1 at 2.97 Å), 4 In at 3.03 Å and 2 Al at 3.24 Å [cuboctahedron]"}, "lowest_mixture_of_other_formulas": [{"formula": "AgAl", "space_group": "Pmmn", "share_of_atoms": 0.375, "formation_energy_eV_per_atom": -0.043, "structure_is_from": "Alexandria"}, {"formula": "AgIn2", "space_group": "Fm-3m", "share_of_atoms": 0.375, "formation_energy_eV_per_atom": -0.066, "structure_is_by_analogy": true}, {"formula": "Ag3Al", "space_group": "R3", "share_of_atoms": 0.25, "formation_energy_eV_per_atom": -0.064, "structure_is_from": "the Materials Project"}], "energy_above_that_mixture_meV_per_atom": 78}, "notes_on_the_results": {"notes": ["DFT reaches this structure both by itself and after a learned potential has taken the relaxation's first steps. No distortion of lower symmetry was looked for, except any that an order of spins or orbitals brings, so the crystal may be unstable against one.", "The AgIn₂ in the mixture lies 19 meV per atom below a measured form, which is in space group I4/mcm (COD 1509415).", "No lower state came from starting with parallel spins."]}, "run_times": {"relaxation_and_ground_state": ["The learned potential PET-MAD, first guess at the structure, which DFT may not use (4 atoms): 9 s on 4 vCPUs (Intel Xeon).", "r²SCAN single point, 5 runs (4 atoms): from 6 s (420 k-points, light settings) to 11 s (420 k-points, spin-polarised, light settings) on 4 vCPUs (AMD EPYC), summing to 42 s.", "r²SCAN relaxation, 3 runs (4 atoms): from 11 s (180 k-points, 8 steps) to 19 s (490 k-points, 11 steps) on 4 vCPUs (AMD EPYC), summing to 45 s.", "r²SCAN relaxation (4 atoms, 2,880 k-points, 7 steps): 19 s on 16 vCPUs (AMD EPYC).", "r²SCAN single point with band energies (4 atoms, 560 k-points, bands at 446 k-points): 16 s on 4 vCPUs (AMD EPYC).", "Together these used 13 vCPU-minutes."]}}